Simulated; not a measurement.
{"formula": "HfZnAl", "space_group": "Imma", "property": "electric field gradients and quadrupole couplings", "method": {"name": "r²SCAN", "program": "dft", "known_error": "In our tests on 74 crystals, none a known magnet or with a U, 83 quadrupole couplings lay typically 10% from the measured ones, but small ones can be far off, and in four salts with nearly degenerate d orbitals Fe's Mössbauer splittings were mostly 1.6 to 3 times too large."}, "notes": ["The gradients are for atoms at rest. Vzz is the tensor's principal value of largest size. A coupling is the size of eQVzz/h, for the isotope's tabulated quadrupole moment Q (Stone, IAEA, INDC(NDS)-0833, 2021).", "Spin–orbit coupling is left out, which can move the gradients at and beside Hf. In our tests it moved some heavy elements' by next to nothing, and Bi's in Bi₂Se₃ by over half."], "caution": "Some of these results are doubtful; see the notes after them.", "values": {"sites": {"Hf": {"Vzz_1e21_V_per_m2": 2.73, "asymmetry": 0.62, "isotope": "177Hf", "quadrupole_coupling_size_MHz": 222, "highest_NQR_line_MHz": 45.7}, "Zn": {"Vzz_1e21_V_per_m2": 2.55, "asymmetry": 0.09, "isotope": "67Zn", "quadrupole_coupling_size_MHz": 7.53, "highest_NQR_line_MHz": 2.26}, "Al": {"Vzz_1e21_V_per_m2": 1.43, "asymmetry": 0.01, "Vzz_axis": "at 33° to its shortest bond (to Zn)", "isotope": "27Al", "quadrupole_coupling_size_MHz": 5.06, "highest_NQR_line_MHz": 1.52}}}, "structure": {"cell": {"a": 5.152, "b": 5.255, "c": 7.328}, "sites": [["Hf", "4e", 0, 0.25, 0.6268], ["Zn", "4c", 0.25, 0.25, 0.25], ["Al", "4a", 0, 0, 0]], "relaxed_in": "r²SCAN", "starting_structure": "a calculated one from the Materials Project"}, "ground_state": {"method": "r²SCAN", "program": "dft", "energy_above_hull_meV_per_atom": 0, "magnetic_order": "antiferromagnetic", "kind_of_order_is_decided_in_this_method": false}, "notes_on_the_results": {"notes": ["Among the atoms of Al, Vzz lies along 2 different directions.", "By Löwdin's projections, Al's p orbital along the axis of Vzz holds 0.90 electrons, and the two across it 0.98 each on average. These counts move charge from anions to cations, so they compare only between sites with like neighbours, and to about 0.03 electron. In our tests an imbalance of under 0.2 electron followed the gradient poorly.", "At Hf and Zn, a coarser mesh of k-points may change the gradient by up to a quarter, or by 0.04 × 10²¹ V/m² where it is small.", "The gradients are those of the magnetic state, whose order, uneven filling of the orbitals or slight distortion can give a site a gradient or an asymmetry that the structure's symmetry forbids. Where it makes a site's atoms differ, the largest is given. Vzz runs from +1.30 to +1.43 at Al. An NQR line leaves out the hyperfine field of that order, which would split it.", "The remaining notes are on the crystal's structure and ground state.", "The magnetic order is undecided, since the lowest states are too close to rank with confidence. Only some starts reach its moments, and DFT often gives such a metal moments that the real one lacks, so this one's may not be real.", "Spin–orbit coupling takes the ground state's density of states at the Fermi level from 0.51 to 0.62 per eV per atom.", "The moments vanish in a run with spin–orbit coupling, so the magnetic order that is given may exist only without it."]}, "run_times": {"this_property": ["r²SCAN single point with electric field gradients, 2 runs (12 atoms, spin-polarised): 65 s (500 k-points) and 2.1 min (1,029 k-points) on 16 vCPUs (AMD EPYC).", "r²SCAN single point (12 atoms, 500 k-points, spin-polarised): 1.7 min on 16 vCPUs (Intel Xeon).", "Together these used 78 vCPU-minutes."]}}